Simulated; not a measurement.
{"formula": "AgPd2Te6", "space_group": "C2/m", "property": "electric field gradients and quadrupole couplings", "method": {"name": "r²SCAN+rVV10", "program": "our DFT code", "known_error": "In our tests on 74 crystals, 83 quadrupole couplings of various elements lay typically 10% from the measured ones, and within 25% four times in five, though small ones can be far off."}, "notes": ["The gradients are for atoms at rest. Vzz is the tensor's principal value of largest size. A coupling is the size of eQVzz/h, for the isotope's tabulated quadrupole moment Q (Stone, IAEA, INDC(NDS)-0833, 2021). A site's number counts its element's sites in the structure's order.", "Spin–orbit coupling is left out, which can move the gradients at and beside Te. In our tests it moved some heavy elements' by next to nothing, and Bi's in Bi₂Se₃ by over half.", "The gradient at Pd is what is left of large parts that cancel. In our repeats of gradients over 0.3 × 10²¹ V/m² that passed our other checks, our DFT code's and VASP's sizes differed by over a quarter at 3 of 36 sites of Pd and 12 of 55 of Pt."], "caution": "Some of these results are doubtful; see the notes after them.", "values": {"sites": {"Ag": {"Vzz_1e21_V_per_m2": -4.04, "asymmetry": 0.23}, "Pd": {"Vzz_1e21_V_per_m2": 1.33, "asymmetry": 0.88, "Vzz_axis": "at 72° to its shortest bond (to Te)", "isotope": "105Pd", "quadrupole_coupling_size_MHz": 21.2, "highest_NQR_line_MHz": 5.71}, "Te1": {"Vzz_1e21_V_per_m2": 14.6, "asymmetry": 0.56}, "Te2": {"Vzz_1e21_V_per_m2": 41.1, "asymmetry": 0.61}, "Te3": {"Vzz_1e21_V_per_m2": 40.4, "asymmetry": 0.49}}}, "structure": {"cell": {"a": 11.33, "b": 4.198, "c": 11.783, "beta": 116.96}, "sites": [["Ag", "2a", 0, 0, 0], ["Pd", "4i", 0.3303, 0, 0.663], ["Te", "4i", 0.1067, 0, 0.4465], ["Te", "4i", 0.24, 0, 0.2297], ["Te", "4i", 0.4338, 0, 0.1311]], "relaxed_in": "r²SCAN+rVV10", "starting_structure": "a calculated one from the Alexandria database"}, "ground_state": {"method": "r²SCAN+rVV10", "program": "our DFT code", "energy_above_hull_meV_per_atom": 82, "magnetic_order": "none"}, "notes_on_the_results": {"notes": ["At Pd, a coarser mesh of k-points changes the gradient by 7%.", "By Löwdin's projections, Pd's d orbitals hold 9.18 electrons, and dxy + dx²−y² − (dxz + dyz)/2 − dz² is −0.06, with z along the axis of Vzz. These counts move charge from anions to cations, so they compare only between sites with like neighbours, and to about 0.03 electron. A positive imbalance makes Vzz more positive, but uneven p orbitals, which aren't counted, often outweigh it.", "At Ag, Te1, Te2 and Te3, a coarser mesh of k-points may change the gradient by up to a quarter, or by 0.04 × 10²¹ V/m² where it is small.", "Where the asymmetry is near 1, Vzz's sign and axis say little."]}, "run_times": {"this_property": ["Our DFT code, r²SCAN+rVV10 single point with electric field gradients, 2 runs (9 atoms): 33 s (960 k-points) and 46 s (1,800 k-points) on 16 vCPUs (AMD EPYC).", "Our DFT code, r²SCAN+rVV10 single point (9 atoms, 400 k-points): 24 s on 16 vCPUs (AMD EPYC).", "Together these used 27 vCPU-minutes."]}}